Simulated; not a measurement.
{"series": "Responses to fields and strains: GaN with 8 Zn on cation sites and 8 Ti on cation sites, in a cell of 48 formula units, as a film", "what_changes": "the strain", "about": "These values are gathered from the members' own records, and the series may have further members that aren't given here. A pair of members is compared in the methods that have both. The methods disagree on it if two put it in opposite orders, each by more than any stated margin, and it's otherwise too close to tell if one is within that margin. Signs are counted likewise. A percentage is null where the mean size is within the margin. Agreement between methods doesn't show that they're right.", "quantities": [{"quantity": "the wurtzite phase's static permittivity along c", "methods_and_checks": ["DFT, for one domain at 0 K, from structures that the learned potential PET-MAD proposed. Each functional has its own relaxations. Against measurements, the static permittivity of stress-free cells in r²SCAN+rVV10 had errors of +0 to +1% (2 values) in GaN."], "members": [{"member": "-2%", "r²SCAN+rVV10": 12.5, "r²SCAN": 12.63, "PBEsol": 13.41, "LDA": 12.96}, {"member": "0%", "r²SCAN+rVV10": 13.14, "r²SCAN": 13.27, "PBEsol": 14.15, "LDA": 13.66}, {"member": "2%", "r²SCAN+rVV10": 13.95, "r²SCAN": 14.04, "PBEsol": 15.08, "LDA": 14.59}], "agreement": {"margin": 0.05, "all methods": {"on_each_member's_sign": {"agree": 3, "disagree": 0}, "on_each_pair's_order": {"agree": 3, "disagree": 0}}, "r²SCAN against r²SCAN+rVV10": {"on_each_member's_sign": {"agree": 3, "disagree": 0}, "on_each_pair's_order": {"agree": 3, "disagree": 0}, "mean_difference": 0.117, "mean_absolute_difference_as_percent_of_the_mean_size": 0.9, "mean_absolute_difference_in_changes_between_members_as_percent_of_their_mean_size": 2.8}, "PBEsol against r²SCAN+rVV10": {"on_each_member's_sign": {"agree": 3, "disagree": 0}, "on_each_pair's_order": {"agree": 3, "disagree": 0}, "mean_difference": 1.02, "mean_absolute_difference_as_percent_of_the_mean_size": 7.7, "mean_absolute_difference_in_changes_between_members_as_percent_of_their_mean_size": 15.2}, "LDA against r²SCAN+rVV10": {"on_each_member's_sign": {"agree": 3, "disagree": 0}, "on_each_pair's_order": {"agree": 3, "disagree": 0}, "mean_difference": 0.54, "mean_absolute_difference_as_percent_of_the_mean_size": 4.1, "mean_absolute_difference_in_changes_between_members_as_percent_of_their_mean_size": 12.4}}}, {"quantity": "the wurtzite phase's e33, in C/m²", "methods_and_checks": ["DFT, for one domain at 0 K, from structures that the learned potential PET-MAD proposed. Each functional has its own relaxations. This quantity wasn't checked against measurements in GaN."], "members": [{"member": "-2%", "r²SCAN+rVV10": 0.59, "r²SCAN": 0.52, "PBEsol": 0.57, "LDA": 0.65}, {"member": "0%", "r²SCAN+rVV10": 0.97, "r²SCAN": 0.89, "PBEsol": 0.96, "LDA": 1.05}, {"member": "2%", "r²SCAN+rVV10": 1.41, "r²SCAN": 1.31, "PBEsol": 1.41, "LDA": 1.51}], "agreement": {"margin": 0.015, "all methods": {"on_each_member's_sign": {"agree": 3, "disagree": 0}, "on_each_pair's_order": {"agree": 3, "disagree": 0}}, "r²SCAN against r²SCAN+rVV10": {"on_each_member's_sign": {"agree": 3, "disagree": 0}, "on_each_pair's_order": {"agree": 3, "disagree": 0}, "mean_difference": -0.0833, "mean_absolute_difference_as_percent_of_the_mean_size": 8.4, "mean_absolute_difference_in_changes_between_members_as_percent_of_their_mean_size": 3.7}, "PBEsol against r²SCAN+rVV10": {"on_each_member's_sign": {"agree": 3, "disagree": 0}, "on_each_pair's_order": {"agree": 3, "disagree": 0}, "mean_difference": -0.01, "mean_absolute_difference_as_percent_of_the_mean_size": 1.0, "mean_absolute_difference_in_changes_between_members_as_percent_of_their_mean_size": 2.4}, "LDA against r²SCAN+rVV10": {"on_each_member's_sign": {"agree": 3, "disagree": 0}, "on_each_pair's_order": {"agree": 3, "disagree": 0}, "mean_difference": 0.08, "mean_absolute_difference_as_percent_of_the_mean_size": 8.1, "mean_absolute_difference_in_changes_between_members_as_percent_of_their_mean_size": 4.9}}}, {"quantity": "the wurtzite phase's d33 with its plane clamped, in pm/V", "methods_and_checks": ["DFT, for one domain at 0 K, from structures that the learned potential PET-MAD proposed. Each functional has its own relaxations. This quantity wasn't checked against measurements in GaN."], "members": [{"member": "-2%", "r²SCAN+rVV10": 1.61, "r²SCAN": 1.43, "PBEsol": 1.65, "LDA": 1.75}, {"member": "0%", "r²SCAN+rVV10": 3.03, "r²SCAN": 2.8, "PBEsol": 3.16, "LDA": 3.23}, {"member": "2%", "r²SCAN+rVV10": 5.08, "r²SCAN": 4.74, "PBEsol": 5.35, "LDA": 5.41}], "agreement": {"margin": 0.05, "all methods": {"on_each_member's_sign": {"agree": 3, "disagree": 0}, "on_each_pair's_order": {"agree": 3, "disagree": 0}}, "r²SCAN against r²SCAN+rVV10": {"on_each_member's_sign": {"agree": 3, "disagree": 0}, "on_each_pair's_order": {"agree": 3, "disagree": 0}, "mean_difference": -0.25, "mean_absolute_difference_as_percent_of_the_mean_size": 7.7, "mean_absolute_difference_in_changes_between_members_as_percent_of_their_mean_size": 4.6}, "PBEsol against r²SCAN+rVV10": {"on_each_member's_sign": {"agree": 3, "disagree": 0}, "on_each_pair's_order": {"agree": 3, "disagree": 0}, "mean_difference": 0.147, "mean_absolute_difference_as_percent_of_the_mean_size": 4.5, "mean_absolute_difference_in_changes_between_members_as_percent_of_their_mean_size": 6.6}, "LDA against r²SCAN+rVV10": {"on_each_member's_sign": {"agree": 3, "disagree": 0}, "on_each_pair's_order": {"agree": 3, "disagree": 0}, "mean_difference": 0.223, "mean_absolute_difference_as_percent_of_the_mean_size": 6.9, "mean_absolute_difference_in_changes_between_members_as_percent_of_their_mean_size": 5.5}}}, {"quantity": "the wurtzite phase's thickness coupling kt², in %", "methods_and_checks": ["DFT, for one domain at 0 K, from structures that the learned potential PET-MAD proposed. Each functional has its own relaxations. This quantity wasn't checked against measurements in GaN."], "members": [{"member": "-2%", "r²SCAN+rVV10": 0.8, "r²SCAN": 0.7, "PBEsol": 0.8, "LDA": 1.0}, {"member": "0%", "r²SCAN+rVV10": 2.5, "r²SCAN": 2.1, "PBEsol": 2.4, "LDA": 2.7}, {"member": "2%", "r²SCAN+rVV10": 5.5, "r²SCAN": 4.8, "PBEsol": 5.3, "LDA": 5.9}], "agreement": {"margin": 0.15, "all methods": {"on_each_member's_sign": {"agree": 3, "disagree": 0}, "on_each_pair's_order": {"agree": 3, "disagree": 0}}, "r²SCAN against r²SCAN+rVV10": {"on_each_member's_sign": {"agree": 3, "disagree": 0}, "on_each_pair's_order": {"agree": 3, "disagree": 0}, "mean_difference": -0.4, "mean_absolute_difference_as_percent_of_the_mean_size": 13.6, "mean_absolute_difference_in_changes_between_members_as_percent_of_their_mean_size": 12.8}, "PBEsol against r²SCAN+rVV10": {"on_each_member's_sign": {"agree": 3, "disagree": 0}, "on_each_pair's_order": {"agree": 3, "disagree": 0}, "mean_difference": -0.1, "mean_absolute_difference_as_percent_of_the_mean_size": 3.4, "mean_absolute_difference_in_changes_between_members_as_percent_of_their_mean_size": 4.3}, "LDA against r²SCAN+rVV10": {"on_each_member's_sign": {"agree": 3, "disagree": 0}, "on_each_pair's_order": {"agree": 3, "disagree": 0}, "mean_difference": 0.267, "mean_absolute_difference_as_percent_of_the_mean_size": 9.1, "mean_absolute_difference_in_changes_between_members_as_percent_of_their_mean_size": 4.3}}}, {"quantity": "the wurtzite phase's C33, in GPa", "methods_and_checks": ["DFT, for one domain at 0 K, from structures that the learned potential PET-MAD proposed. Each functional has its own relaxations. Against measurements, the stiffness of stress-free cells in r²SCAN+rVV10 had errors of −2 to +5% (5 values) in GaN."], "members": [{"member": "-2%", "r²SCAN+rVV10": 366.0, "r²SCAN": 361.0, "PBEsol": 347.0, "LDA": 372.0}, {"member": "0%", "r²SCAN+rVV10": 320.0, "r²SCAN": 318.0, "PBEsol": 304.0, "LDA": 324.0}, {"member": "2%", "r²SCAN+rVV10": 277.0, "r²SCAN": 277.0, "PBEsol": 263.0, "LDA": 279.0}], "agreement": {"margin": 1.5, "all methods": {"on_each_member's_sign": {"agree": 3, "disagree": 0}, "on_each_pair's_order": {"agree": 3, "disagree": 0}}, "r²SCAN against r²SCAN+rVV10": {"on_each_member's_sign": {"agree": 3, "disagree": 0}, "on_each_pair's_order": {"agree": 3, "disagree": 0}, "mean_difference": -2.33, "mean_absolute_difference_as_percent_of_the_mean_size": 0.7, "mean_absolute_difference_in_changes_between_members_as_percent_of_their_mean_size": 5.6}, "PBEsol against r²SCAN+rVV10": {"on_each_member's_sign": {"agree": 3, "disagree": 0}, "on_each_pair's_order": {"agree": 3, "disagree": 0}, "mean_difference": -16.3, "mean_absolute_difference_as_percent_of_the_mean_size": 5.1, "mean_absolute_difference_in_changes_between_members_as_percent_of_their_mean_size": 5.6}, "LDA against r²SCAN+rVV10": {"on_each_member's_sign": {"agree": 3, "disagree": 0}, "on_each_pair's_order": {"agree": 3, "disagree": 0}, "mean_difference": 4.0, "mean_absolute_difference_as_percent_of_the_mean_size": 1.2, "mean_absolute_difference_in_changes_between_members_as_percent_of_their_mean_size": 4.5}}}]}